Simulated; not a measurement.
{"formula": "Fr2UF8", "space_group": "I4/mmm", "property": "electric field gradients and quadrupole couplings", "method": {"name": "r²SCAN+U (U = 1 eV on uranium)", "program": "dft", "known_error": "In our tests on 74 crystals, none a known magnet or with a U, 83 quadrupole couplings lay typically 10% from the measured ones, but small ones can be far off, and in four salts with nearly degenerate d orbitals Fe's Mössbauer splittings were mostly 1.6 to 3 times too large."}, "notes": ["The gradients are for atoms at rest. Vzz is the tensor's principal value of largest size. The gradients are calculated with harder PAW data than usual, which can change the gradients at elements other than U by about a tenth.", "Spin–orbit coupling is left out, which can move the gradients at and beside U. In our tests it moved some heavy elements' by next to nothing, and Bi's in Bi₂Se₃ by over half.", "The remaining notes are on the crystal's structure and ground state.", "Nearly all the compounds of Fr from which the hull is built are copies of like elements' compounds, so a missing competing phase is likelier than usual.", "In our tests on UO₂, CeO₂ and CeF₃, the gap in r²SCAN+U was about 1 to 3 eV too narrow (against the measured gaps in Chen and Kaltsoyannis, J. Phys. Chem. C 126, 11426, 2022; Lukens et al., Chemical Science, 2023; and Itoh et al., Journal of Luminescence, 2009).", "With spin–orbit coupling a gap in r²SCAN+U is usually too narrow, so it needn't be nearer the real one than the gap without."], "values": {"sites": {"Fr": {"Vzz_1e21_V_per_m2": 8.65, "asymmetry": 0.0}, "U": {"Vzz_1e21_V_per_m2": -0.72, "asymmetry": 0.0, "Vzz_axis": "along c"}, "F": {"Vzz_1e21_V_per_m2": 8.37, "asymmetry": 0.08}}}, "structure": {"cell": {"a": 7.209, "c": 11.381}, "sites": [["Fr", "4d", 0, 0.5, 0.25], ["U", "2a", 0, 0, 0], ["F", "16m", 0.1702, 0.1702, 0.1078]], "relaxed_in": "r²SCAN+U (U = 1 eV on uranium)", "starting_structure": "a guess, made by putting other elements into another crystal's structure, with its cell estimated from like compounds, by learned potentials and a fit to DFT's volumes"}, "ground_state": {"method": "r²SCAN+U", "program": "dft", "energy_above_hull_meV_per_atom": 0, "magnetic_order": "none"}, "run_times": {"this_property": ["r²SCAN+U single point with electric field gradients (11 atoms, 5×5×5 k-mesh, 800 eV cutoff): 67 s on 4 vCPUs (Intel Xeon)."]}}